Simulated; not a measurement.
{"material": "amorphous Ge₄₁As₂₁Te₂₂Se₁₆", "nominal_atomic_percent": {"As": 21.0, "Ge": 41.0, "Se": 16.0, "Te": 22.0}, "how_its_cells_were_made": "A learned potential (a NEP) cooled 6 melts of about 100 atoms (starting temperature 1200 K) at 0.7 K/ps, under 0.3 GPa, and another, PET-MAD, annealed them. VASP, in r²SCAN+rVV10 without spin, then relaxed each glass's atoms and volume at 0 K. The melts were cooled under a load, which was chosen to bring six trial glasses near their measured densities. So fast a quench leaves more disorder than a real glass has, and the composition may really crystallise or unmix.", "cell": "Number 3 of 6. One cell's values scatter about the glass's.", "atoms_in_the_cell": {"As": 20, "Ge": 40, "Se": 16, "Te": 22}, "structure": {"method": "A learned potential's quench, last relaxed in r²SCAN+rVV10 by our DFT code.", "cubic_cell_side_angstrom": 13.966, "positions_angstrom": {"As": [[12.92, 0.74, 12.65], [12.99, 8.64, 4.03], [3.86, 0.14, 12.87], [4.7, 7.17, 0.96], [7.72, 4.6, 13.21], [7.31, 3.53, 1.39], [12.54, 6.33, 3.07], [8.97, 3.56, 7.73], [7.29, 1.21, 0.43], [9.07, 3.09, 10.11], [4.48, 4.95, 1.98], [13.27, 1.9, 10.47], [13.31, 13.29, 8.27], [2.62, 7.85, 4.18], [9.53, 3.61, 2.43], [8.71, 2.18, 4.25], [1.04, 8.88, 2.63], [10.98, 13.58, 11.65], [11.94, 9.85, 2.0], [0.42, 5.83, 1.43]], "Ge": [[8.8, 6.05, 7.29], [8.21, 0.45, 2.62], [2.31, 5.66, 3.06], [4.95, 10.19, 11.03], [13.73, 4.82, 5.29], [12.38, 4.24, 11.23], [11.12, 7.61, 1.46], [2.43, 0.49, 4.54], [2.33, 9.85, 7.89], [6.78, 2.64, 7.05], [10.85, 2.68, 6.23], [1.93, 11.16, 2.78], [3.15, 10.13, 12.95], [2.45, 5.83, 8.46], [5.49, 2.32, 10.51], [10.86, 1.4, 9.97], [9.64, 10.77, 2.72], [13.92, 0.59, 4.65], [4.65, 9.01, 6.78], [4.66, 8.52, 3.01], [6.71, 6.86, 13.52], [2.14, 12.36, 13.14], [7.66, 0.93, 10.48], [5.45, 4.16, 12.27], [5.3, 13.75, 1.42], [13.85, 11.46, 6.54], [6.55, 6.63, 8.63], [1.74, 13.07, 9.45], [10.61, 8.62, 11.37], [9.12, 13.38, 13.42], [0.15, 3.34, 1.36], [2.15, 1.91, 0.41], [0.24, 1.19, 7.02], [8.95, 10.81, 0.11], [0.96, 7.75, 11.15], [8.34, 11.29, 6.97], [11.68, 10.26, 7.2], [8.85, 5.62, 3.65], [6.28, 2.97, 4.57], [12.41, 8.08, 8.17]], "Se": [[0.52, 12.32, 11.42], [4.64, 6.58, 6.99], [2.14, 4.17, 4.91], [5.34, 3.82, 8.63], [6.6, 12.91, 3.41], [6.7, 5.44, 4.61], [3.7, 11.56, 9.19], [10.42, 5.94, 5.42], [12.84, 12.46, 4.47], [5.23, 6.44, 11.58], [6.05, 9.27, 4.77], [1.31, 8.63, 13.32], [2.89, 8.04, 9.7], [13.14, 9.09, 10.26], [8.77, 7.51, 2.2], [3.43, 4.17, 13.83]], "Te": [[11.19, 6.53, 13.09], [0.56, 7.16, 6.89], [10.71, 0.27, 7.54], [4.2, 10.67, 1.42], [10.5, 13.35, 1.87], [2.88, 1.37, 7.0], [6.87, 0.23, 8.03], [7.73, 9.02, 12.43], [2.89, 1.41, 10.66], [0.97, 5.17, 11.2], [12.67, 2.51, 3.48], [0.66, 12.88, 1.29], [10.03, 11.0, 9.13], [11.99, 3.07, 13.72], [9.89, 9.64, 5.4], [13.2, 3.51, 7.69], [3.1, 11.99, 4.95], [5.86, 12.52, 12.06], [3.74, 1.77, 2.63], [6.75, 9.49, 8.36], [10.74, 6.32, 9.14], [11.37, 10.65, 13.14]]}}, "density": {"method": "The volume that VASP's r²SCAN+rVV10 gave after the learned potential's quench.", "known_error": "It was about 4% under the measured density in 32 chalcogenide glasses and films.", "g_per_cm3": 5.17}, "thermal_conductivity": {"method": "Calculated by the harmonic theory of Allen and Feldman, in r²SCAN+rVV10 without spin, by our plane-wave PAW DFT code. That relaxed the cell's atoms again at its volume, to 0.003 eV/Å, and found its force constants by perturbation theory, at 300 eV and Γ. They were interpolated to 4×4×4 wavevectors. The long-ranged forces of the Born charges are left out in this cell, where the filled and empty levels at that k-point, which may be a defect's, lie within 0.5 eV, and the levels there are smeared by 0.05 eV. A mode's diffusivity sums its couplings to the others by the heat flux, and we gave that sum's delta function a Gaussian's standard deviation of 0.4 meV, which is four spacings of the lower half of the modes. The modes have Bose–Einstein statistics, and the structure is frozen at every temperature. Anharmonicity, the long free paths of sound waves, any electrons' heat and a film's interfaces are left out.", "known_error": "It usually reads low, and it failed its check on changes. For about 35 chalcogenide glasses and films at room temperature, it gave a median of about 0.75 of the measured value, and 0.6 to 1.15 for eight in ten. Most bulk selenides read about 0.7, as did Ge₂Sb₂Te₅, the best-measured film, while one laboratory's films and two Te-rich glasses mostly read high. It followed the changes among bulk Ge–Ga–Se glasses, but among like tellurides it did worse than assuming none. Other temperatures are unchecked, and many such glasses soften or crystallise below 600 K.", "at_300_k_w_per_m_k": 0.178, "along_x_y_and_z_at_300_k_w_per_m_k": [0.163, 0.181, 0.191], "by_temperature_w_per_m_k": {"100 K": 0.163, "150 K": 0.172, "200 K": 0.176, "250 K": 0.177, "300 K": 0.178, "400 K": 0.179, "500 K": 0.18, "600 K": 0.18}}, "run_times": ["r²SCAN+rVV10 relaxation, perturbation theory and Allen–Feldman sums in our DFT code (98 atoms): 815 s on 16 vCPUs (AMD EPYC)."]}